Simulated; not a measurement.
{"formula": "HfTe2", "space_group": "R-3m", "property": "band gap", "method": {"name": "HSE06, without phonons or spin–orbit coupling, but for the values that name the coupling", "program": "dft", "known_error": "In our tests HSE06 closed several narrow gaps, of up to 0.3 eV, and an optical one of 0.75 eV. A zero can also be false where the real crystal has a lower symmetry."}, "notes": ["The calculation keeps the crystal's symmetry, so it could miss a gap that needs orbitals or charges to order, or atoms to pair."], "structure": {"cell": {"a": 3.976, "c": 20.884}, "sites": [["Hf", "3a", 0, 0, 0], ["Te", "6c", 0, 0, 0.2497]], "relaxed_in": "r²SCAN+rVV10", "starting_structure": "a calculated one from the Alexandria database"}, "values": {"band_gap_eV": 0.0, "band_gap_with_spin_orbit_eV": 0.0}, "ground_state": {"method": "r²SCAN+rVV10", "program": "dft", "energy_above_hull_meV_per_atom": 12, "band_gap_eV": 0.0, "band_gap_with_spin_orbit_eV": 0.0, "magnetic_order": "none"}, "notes_on_the_results": {"notes": ["The valence and conduction bands overlap, by at least 0.10 eV.", "When HSE06 is made self-consistent with spin–orbit coupling, any gap is still under 0.05 eV.", "The remaining notes are on the crystal's structure and ground state.", "The crystal's relaxation began in space group C2/m with 3 atoms in the primitive cell, and ended within 0.03 Å of the higher symmetry of space group R-3m.", "The crystal lies 12 meV per atom above another structure of this formula, one from the Materials Project in space group P-3m1.", "Spin–orbit coupling takes the ground state's density of states at the Fermi level from 0.15 to 0.20 per eV per atom."]}, "run_times": {"this_property": ["HSE06 single point with band energies (3 atoms, 192 k-points, bands at 3 k-points): 87 s on 16 vCPUs (AMD EPYC).", "HSE06+SOC single point (3 atoms, 192 k-points): 3.5 min on 16 vCPUs (AMD EPYC).", "Together these used 79 vCPU-minutes."]}}